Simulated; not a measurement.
{"conductor": "NiAl (CsCl type)", "boundary": "Σ21 (4-21)[11-2] symmetric tilt boundary", "disorientation_deg": 44.4, "series": ["The resistance of grain boundaries in NiAl (CsCl type): symmetric tilt about [11-2]", "The resistance of the Σ21 (4-21)[11-2] symmetric tilt boundary in cubic conductors"], "method": "Landauer transmission at zero bias between two semi-infinite perfect crystals, from plane-wave PAW DFT in our DFT code, in r²SCAN, PBEsol and LAK (the meta-GGA of Lebeda, Aschebrock and Kümmel), all on one structure. The junction's potential comes from a slab of 155 atoms, with about 15 Å or more of each crystal, k-points that span 38 Å or more, a Gaussian smearing of 0.1 eV and no search for lower electronic states. The program then solved that slab again with Fermi–Dirac occupations at 300 K, on k-points that it chose for an error of 1% in the resistance (324 inequivalent ones in r²SCAN, where the table of runs counts the first run's). Each crystal's potential comes from a bulk run of its own. The plane waves fade out smoothly around 480 eV in r²SCAN, 360 eV in PBEsol and 570 eV in LAK. The conductance per area, G, is averaged over the electrons' energies at 300 K, with the atoms at rest, and is summed over 610 inequivalent k-points in r²SCAN, which the program refined. With G₁ and G₂ the perfect crystals' ballistic conductances, the specific resistance is 1/G − (1/G₁ + 1/G₂)/2, a formula that takes the arriving electrons' directions to be randomised. 1 fΩ m² is 10⁻¹⁵ Ω m².", "structure_found_by": "The clean boundary is flat, ordered and at 0 K. 1,242 trials on interatomic potentials, ranked by the learned potential PET-MAD, proposed its forms, at the crystal's own composition. r²SCAN relaxed the best in a periodic bicrystal, whose boundaries are about 12 Å apart, and this is the lowest that ended soundly, or the simplest that ties with it. It was then set between two perfect crystals at r²SCAN's lattice, which were held at the offset of that bicrystal's grains, and r²SCAN relaxed the 19 Å between them again, in a slab with about 7 Å or more of each.", "tests": "On 15 ordered grain boundaries in 11 conductors, 25 Å of each crystal in the slab changed the resistance by at most 0.5%. Relaxing a region about 10 Å thicker around each of those boundaries changed its resistance by at most 2%. As a second code, SIESTA with TBtrans repeated 200 of our smaller ordered boundaries in PBEsol, on the same structures and by the same formula. Of those, 95 had a guest, and 183 were drawn at random. It gave no result on 2 more. Our DFT code's whole resistance differed from SIESTA's by a median 1.3%, and by at most 20%.", "lab_check": "We found no usable measurement of the resistance of a boundary or fault in such a compound. On elemental metals' clean boundaries this method missed its lab check, as in earlier studies, since real polycrystals resisted up to several times as much.", "results": {"r²SCAN": {"specific_resistance_fOhm_m2": 0.62, "conductance_per_fOhm_m2": 0.6273, "perfect_crystal's_ballistic_conductance_per_fOhm_m2": 1.03, "percent_of_channels_reflected": 38.9, "program's_estimate_of_the_k_sum's_error_in_the_conductance_percent": 0.6}, "PBEsol": {"specific_resistance_fOhm_m2": 0.596, "conductance_per_fOhm_m2": 0.6388, "perfect_crystal's_ballistic_conductance_per_fOhm_m2": 1.03, "percent_of_channels_reflected": 38.1, "program's_estimate_of_the_k_sum's_error_in_the_conductance_percent": 0.6}, "LAK": {"specific_resistance_fOhm_m2": 0.653, "conductance_per_fOhm_m2": 0.6137, "perfect_crystal's_ballistic_conductance_per_fOhm_m2": 1.02, "percent_of_channels_reflected": 40.1, "program's_estimate_of_the_k_sum's_error_in_the_conductance_percent": 0.6}}, "range_across_methods_as_percent_of_their_mean": 9.2, "resistivity_that_one_such_boundary_across_a_line_every_10_nm_would_add_uOhm_cm": {"r²SCAN": 6.2, "PBEsol": 5.96, "LAK": 6.53}, "copper_calculated_likewise": {"boundary": "Σ5 (210)[001] symmetric tilt boundary", "specific_resistance_fOhm_m2": {"r²SCAN": 0.142, "PBEsol": 0.14, "LAK": 0.146}, "this_boundary's_over_that": {"r²SCAN": 4.4, "PBEsol": 4.3, "LAK": 4.5}}, "the_boundary": {"about": "In r²SCAN, for the clean boundary in the periodic bicrystal. A bond joins unlike atoms within 3.1 Å. An atom is disturbed if its neighbours lie, as a root mean square, over a tenth of the shortest bond from their places in either grain.", "lattice_constants_A": [2.864, 2.864, 2.864], "energy_J_m2": 1.264, "excess_volume_A3_per_A2": 0.38, "repeat's_area_A2": 37.6, "the_boundary's_plane_is": "no mirror or glide plane", "disturbed_atoms_per_nm2": 55.9, "net_bonds_missing_per_nm2": 18.6, "shortest_distances_A": {"bicrystal": {"Al–Al": 2.67, "Al–Ni": 2.25, "Ni–Ni": 2.4}, "bulk": {"Al–Al": 2.86, "Al–Ni": 2.48, "Ni–Ni": 2.86}}}, "its_electrons": {"method": "r²SCAN", "percent_reflected_at_0.15_eV_below_the_Fermi_level_at_it_and_0.15_eV_above": [41, 39, 38], "least_and_most_Bader_charge_e": {"between_the_crystals": {"Ni": [-2.39, -1.44], "Al": [1.62, 1.96]}, "in_the_lower_crystal": {"Ni": -1.94, "Al": 1.94}}}, "structure": {"repeat_in_the_plane_A": [[3.5074, -5.3576, 0.0], [3.5074, 5.3576, 0.0]], "lower_crystal": {"fills_the_heights_below_A": 2.858, "vectors_A": [[-3.5074, 5.3576, 0.0], [-3.5074, -5.3576, 0.0], [-2.3383, 1.5307, 0.6249]], "atoms_A": [["Ni", 1.484, 1.53, 6.139], ["Al", 1.484, 3.826, 7.077]]}, "atoms_between_A": [["Ni", 2.645, -0.774, 3.005], ["Al", 4.994, -0.001, 3.327], ["Ni", 3.828, -4.59, 3.653], ["Al", 2.658, 1.531, 3.948], ["Ni", 4.998, 2.292, 4.259], ["Al", 3.827, -2.292, 4.577], ["Ni", 2.653, 3.838, 4.902], ["Al", 1.483, -0.763, 5.206], ["Ni", 3.837, 0.004, 5.51], ["Al", 6.166, 0.764, 5.847], ["Ni", 1.501, 1.544, 6.134], ["Al", 3.849, 2.291, 6.43], ["Ni", 2.666, -2.28, 6.757], ["Al", 4.977, -1.521, 7.106], ["Ni", 3.798, 4.558, 7.425], ["Al", 2.653, -0.003, 7.672], ["Ni", 4.994, 0.758, 8.077], ["Al", 3.826, -3.818, 8.284], ["Ni", 2.69, 2.256, 8.558], ["Al", 4.985, 3.058, 8.966], ["Ni", 3.719, -1.44, 9.323], ["Al", 6.172, -0.823, 9.637], ["Ni", 1.516, -0.004, 9.836], ["Al", 3.85, 0.951, 10.337], ["Ni", 2.733, -3.859, 10.412], ["Al", 1.507, 2.309, 10.622], ["Al", 2.407, -1.737, 11.616], ["Ni", 4.722, -0.798, 11.645], ["Al", 0.271, 0.057, 12.022], ["Ni", 3.331, 3.046, 12.064], ["Ni", 4.344, -3.134, 12.766], ["Ni", 5.337, 1.483, 12.781], ["Al", 2.988, 0.776, 13.027], ["Al", 5.522, -0.854, 13.808], ["Ni", 3.178, -1.471, 14.047], ["Al", 4.373, 3.145, 14.267], ["Ni", 2.097, 2.317, 14.806], ["Al", 3.217, -3.866, 14.843], ["Ni", 4.339, 0.801, 15.224], ["Al", 2.006, -0.002, 15.566], ["Ni", 3.178, 4.578, 15.955], ["Al", 4.345, -1.52, 16.232], ["Ni", 2.038, -2.299, 16.462], ["Al", 3.217, 2.291, 16.88], ["Ni", 4.339, -3.856, 17.097], ["Al", 5.524, 0.783, 17.443], ["Ni", 3.202, 0.006, 17.776], ["Al", 0.874, -0.767, 18.091], ["Ni", 5.544, -1.513, 18.395], ["Al", 3.197, -2.298, 18.69], ["Ni", 4.372, 2.301, 19.035], ["Al", 2.02, 1.534, 19.324], ["Ni", 3.196, -4.581, 19.638], ["Al", 4.363, 0.005, 19.957], ["Ni", 2.024, -0.767, 20.275], ["Al", 3.195, 3.829, 20.585], ["Ni", 4.368, -2.291, 20.881], ["Al", 2.027, -3.06, 21.208], ["Ni", 3.185, 1.525, 21.528]], "upper_crystal": {"fills_the_heights_above_A": 21.675, "vectors_A": [[3.5074, -5.3576, 0.0], [3.5074, 5.3576, 0.0], [2.3383, -1.5307, 0.6249]], "atoms_A": [["Ni", 5.531, -1.53, 18.395], ["Al", 5.531, -3.826, 19.332]]}}, "run_times": ["r²SCAN relaxation between two leads, in our DFT code (103 atoms): 11 s on one H200.", "r²SCAN transmission in our DFT code (155 atoms): 433 s on one H200.", "PBEsol transmission in our DFT code (155 atoms): 306 s on one H200.", "LAK transmission in our DFT code (155 atoms): 1,107 s on one H200."]}